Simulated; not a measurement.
{"material": "amorphous InLaO₃ on GaN", "family": "amorphous insulators on GaN and silicon carbide", "design": {"channel": "GaN", "host": "La", "guest": "In", "share": 0.5, "nitrogen": 0}, "what": "one periodic stack of amorphous InLaO₃ and GaN(0001), with two interfaces", "formula": "Ga120In21La21H18N120O72", "method": "Quenched from the melt with the learned potential PET-MAD, and partly relaxed in r²SCAN with the channel's inner planes held. The barriers use this stack's line-up, HSE06 edges for the channel, and dielectric-dependent PBE0 edges for the vibrating glass. The channel is two mirrored halves, whose backs are capped with hydrogen and face each other across a gap.", "check_against_measurements": {"summary": "Barriers for holes were compared with 18 photoemission values from three groups, mostly of simple oxides on GaN. A change of insulator within one group's values was 0.63 eV off, against 1.03 eV for predicting no change, but among the metal oxides alone it was hardly better than predicting no change. Barriers for electrons failed the same check (1.6 eV off, no better than no change), and oxynitrides, the interface's own dipole and the other properties are unchecked.", "properties": {"barrier for holes": {"bar": "missed, with an error in a change of 0.63 eV, where 0.5 was allowed and predicting no change gives 1.03", "least_change_taken_as_resolved": "0.65 eV"}}, "failed": {"barrier for electrons": "an error in a change of 1.63 eV, against a bar of 0.50 and 1.60 for predicting no change"}}, "known_limit": "Against 12 measured cases on GaN and SiC, ten of this method's conduction edges were within about 0.8 eV, as often high as low. MgO's was about 3 eV too low, and that of an oxide of Al and Ti 1.5 eV too high. So a change in the barrier for electrons between insulators was no better than predicting none.", "caveats": ["By our own rule, a cell is partly crystallised if its cations' strongest Bragg peak is over half a perfect crystal's. Glassy ones have 0.15 to 0.4 of it, and some lie between.", "The hybrid's gaps of these glasses can miss those of real films by about 2 eV either way. Silica's is 9.9 eV against a measured 8.9 (Afanas'ev and Stesmans, 2000), and MgO's barriers on GaN are 2.3 eV for holes and 0.1 for electrons, against a measured 1.2 and 2.8 (Supardan and colleagues, 2019)."], "against_photoemission": "This very pair wasn't compared. In the check's La₂O₃ on GaN, the barrier for holes is 0.97 eV below one group's measured value. This design may miss by another amount.", "quench_ps": 13.8, "partly_crystallised": false, "strongest_bragg_peak_of_the_cations": 0.343, "barriers_ev": {"electrons": 0.096, "holes": 0.585}, "r2scan_gap_at_one_k_point_ev": 2.344, "largest_force_left_ev_angstrom": 0.204, "structure_from_learned_potential": {"lattice_angstrom": [[9.567, 5.524, 0.0], [-9.567, 5.524, 0.0], [0.0, 0.0, 46.964]], "sites_fractional": [["Ga", 0.9988, 0.4974, 0.5989], ["Ga", 0.1654, 0.8341, 0.5976], ["Ga", 0.0032, 0.0036, 0.598], ["Ga", 0.1644, 0.3325, 0.5958], ["Ga", 0.3341, 0.6696, 0.5895], ["Ga", 0.3389, 0.1764, 0.5988], ["Ga", 0.506, 0.505, 0.5968], ["Ga", 0.6694, 0.8346, 0.5966], ["Ga", 0.499, 0.0014, 0.599], ["Ga", 0.6704, 0.331, 0.5987], ["Ga", 0.8313, 0.6632, 0.5969], ["Ga", 0.8355, 0.1645, 0.5995], ["N", 0.1648, 0.6663, 0.5839], ["N", 0.3326, 0.0032, 0.5848], ["N", 0.17, 0.1685, 0.5838], ["N", 0.3347, 0.5014, 0.5836], ["N", 0.5013, 0.8364, 0.5834], ["N", 0.506, 0.3377, 0.5841], ["N", 0.6687, 0.6686, 0.5827], ["N", 0.8366, 0.0021, 0.5837], ["N", 0.6679, 0.1631, 0.5848], ["N", 0.8347, 0.4985, 0.5838], ["N", 0.9991, 0.8336, 0.5843], ["N", 0.9983, 0.3332, 0.5838], ["Ga", 0.1638, 0.6663, 0.5414], ["Ga", 0.3335, 0.0009, 0.5429], ["Ga", 0.1672, 0.1659, 0.5422], ["Ga", 0.3337, 0.4984, 0.5411], ["Ga", 0.5025, 0.8362, 0.5413], ["Ga", 0.5011, 0.3333, 0.5425], ["Ga", 0.6673, 0.667, 0.5417], ["Ga", 0.8345, 0.0013, 0.5424], ["Ga", 0.6674, 0.1664, 0.5429], ["Ga", 0.833, 0.4993, 0.5425], ["Ga", 0.9994, 0.8336, 0.5425], ["Ga", 0.9986, 0.3329, 0.5424], ["N", 0.0, 0.5, 0.5285], ["N", 0.1667, 0.8333, 0.5285], ["N", 0.0, 0.0, 0.5285], ["N", 0.1667, 0.3333, 0.5285], ["N", 0.3333, 0.6667, 0.5285], ["N", 0.3333, 0.1667, 0.5285], ["N", 0.5, 0.5, 0.5285], ["N", 0.6667, 0.8333, 0.5285], ["N", 0.5, 0.0, 0.5285], ["N", 0.6667, 0.3333, 0.5285], ["N", 0.8333, 0.6667, 0.5285], ["N", 0.8333, 0.1667, 0.5285], ["Ga", 0.0, 0.5, 0.4868], ["Ga", 0.1667, 0.8333, 0.4868], ["Ga", 0.0, 0.0, 0.4868], ["Ga", 0.1667, 0.3333, 0.4868], ["Ga", 0.3333, 0.6667, 0.4868], ["Ga", 0.3333, 0.1667, 0.4868], ["Ga", 0.5, 0.5, 0.4868], ["Ga", 0.6667, 0.8333, 0.4868], ["Ga", 0.5, 0.0, 0.4868], ["Ga", 0.6667, 0.3333, 0.4868], ["Ga", 0.8333, 0.6667, 0.4868], ["Ga", 0.8333, 0.1667, 0.4868], ["N", 0.1667, 0.6667, 0.4732], ["N", 0.3333, 1.0, 0.4732], ["N", 0.1667, 0.1667, 0.4732], ["N", 0.3333, 0.5, 0.4732], ["N", 0.5, 0.8333, 0.4732], ["N", 0.5, 0.3333, 0.4732], ["N", 0.6667, 0.6667, 0.4732], ["N", 0.8333, 1.0, 0.4732], ["N", 0.6667, 0.1667, 0.4732], ["N", 0.8333, 0.5, 0.4732], ["N", 0.0, 0.8333, 0.4732], ["N", 1.0, 0.3333, 0.4732], ["Ga", 0.1667, 0.6667, 0.4315], ["Ga", 0.3333, 1.0, 0.4315], ["Ga", 0.1667, 0.1667, 0.4315], ["Ga", 0.3333, 0.5, 0.4315], ["Ga", 0.5, 0.8333, 0.4315], ["Ga", 0.5, 0.3333, 0.4315], ["Ga", 0.6667, 0.6667, 0.4315], ["Ga", 0.8333, 1.0, 0.4315], ["Ga", 0.6667, 0.1667, 0.4315], ["Ga", 0.8333, 0.5, 0.4315], ["Ga", 0.0, 0.8333, 0.4315], ["Ga", 1.0, 0.3333, 0.4315], ["N", 0.0, 0.5, 0.4179], ["N", 0.1667, 0.8333, 0.4179], ["N", 0.0, 0.0, 0.4179], ["N", 0.1667, 0.3333, 0.4179], ["N", 0.3333, 0.6667, 0.4179], ["N", 0.3333, 0.1667, 0.4179], ["N", 0.5, 0.5, 0.4179], ["N", 0.6667, 0.8333, 0.4179], ["N", 0.5, 0.0, 0.4179], ["N", 0.6667, 0.3333, 0.4179], ["N", 0.8333, 0.6667, 0.4179], ["N", 0.8333, 0.1667, 0.4179], ["Ga", 0.0, 0.5, 0.3762], ["Ga", 0.1667, 0.8333, 0.3762], ["Ga", 0.0, 0.0, 0.3762], ["Ga", 0.1667, 0.3333, 0.3762], ["Ga", 0.3333, 0.6667, 0.3762], ["Ga", 0.3333, 0.1667, 0.3762], ["Ga", 0.5, 0.5, 0.3762], ["Ga", 0.6667, 0.8333, 0.3762], ["Ga", 0.5, 0.0, 0.3762], ["Ga", 0.6667, 0.3333, 0.3762], ["Ga", 0.8333, 0.6667, 0.3762], ["Ga", 0.8333, 0.1667, 0.3762], ["N", 0.1667, 0.6667, 0.3626], ["N", 0.3333, 1.0, 0.3626], ["N", 0.1667, 0.1667, 0.3626], ["N", 0.3333, 0.5, 0.3626], ["N", 0.5, 0.8333, 0.3626], ["N", 0.5, 0.3333, 0.3626], ["N", 0.6667, 0.6667, 0.3626], ["N", 0.8333, 1.0, 0.3626], ["N", 0.6667, 0.1667, 0.3626], ["N", 0.8333, 0.5, 0.3626], ["N", 0.0, 0.8333, 0.3626], ["N", 1.0, 0.3333, 0.3626], ["H", 0.3333, 1.0, 0.3409], ["H", 0.1667, 0.1667, 0.3409], ["H", 0.3333, 0.5, 0.3409], ["H", 0.5, 0.8333, 0.3409], ["H", 0.6667, 0.6667, 0.3409], ["H", 0.6667, 0.1667, 0.3409], ["H", 0.8333, 0.5, 0.3409], ["H", 0.0, 0.8333, 0.3409], ["H", 1.0, 0.3333, 0.3409], ["Ga", 0.0, 0.5, 0.0005], ["Ga", 0.167, 0.8395, 0.0025], ["Ga", 0.9934, 0.9953, 0.9994], ["Ga", 0.1577, 0.3221, 0.0002], ["Ga", 0.3286, 0.6611, 0.9994], ["Ga", 0.3322, 0.1667, 0.0005], ["Ga", 0.4965, 0.4997, 0.9981], ["Ga", 0.6668, 0.8309, 0.9966], ["Ga", 0.4968, 0.9982, 0.9987], ["Ga", 0.6632, 0.3301, 0.0006], ["Ga", 0.831, 0.6609, 0.0007], ["Ga", 0.83, 0.167, 0.0], ["N", 0.1664, 0.6687, 0.0139], ["N", 0.3359, 0.0029, 0.0152], ["N", 0.1617, 0.1587, 0.0144], ["N", 0.3276, 0.4941, 0.0131], ["N", 0.4982, 0.8295, 0.012], ["N", 0.4988, 0.3362, 0.0137], ["N", 0.6628, 0.665, 0.0129], ["N", 0.8281, 0.9981, 0.0132], ["N", 0.6619, 0.1628, 0.0143], ["N", 0.8317, 0.4944, 0.0146], ["N", 0.9951, 0.8305, 0.0145], ["N", 0.9972, 0.3324, 0.0142], ["Ga", 0.167, 0.6668, 0.0552], ["Ga", 0.3348, 0.0011, 0.0558], ["Ga", 0.1659, 0.1652, 0.0552], ["Ga", 0.3329, 0.499, 0.0546], ["Ga", 0.5005, 0.8333, 0.0541], ["Ga", 0.5, 0.3342, 0.0549], ["Ga", 0.6657, 0.6668, 0.0543], ["Ga", 0.8323, 0.9994, 0.0545], ["Ga", 0.6659, 0.166, 0.0552], ["Ga", 0.8332, 0.4991, 0.0554], ["Ga", 0.9991, 0.8333, 0.0554], ["Ga", 0.9996, 0.3331, 0.0552], ["N", 0.0, 0.5, 0.0689], ["N", 0.1667, 0.8333, 0.0689], ["N", 0.0, 0.0, 0.0689], ["N", 0.1667, 0.3333, 0.0689], ["N", 0.3333, 0.6667, 0.0689], ["N", 0.3333, 0.1667, 0.0689], ["N", 0.5, 0.5, 0.0689], ["N", 0.6667, 0.8333, 0.0689], ["N", 0.5, 0.0, 0.0689], ["N", 0.6667, 0.3333, 0.0689], ["N", 0.8333, 0.6667, 0.0689], ["N", 0.8333, 0.1667, 0.0689], ["Ga", 0.0, 0.5, 0.1106], ["Ga", 0.1667, 0.8333, 0.1106], ["Ga", 0.0, 0.0, 0.1106], ["Ga", 0.1667, 0.3333, 0.1106], ["Ga", 0.3333, 0.6667, 0.1106], ["Ga", 0.3333, 0.1667, 0.1106], ["Ga", 0.5, 0.5, 0.1106], ["Ga", 0.6667, 0.8333, 0.1106], ["Ga", 0.5, 0.0, 0.1106], ["Ga", 0.6667, 0.3333, 0.1106], ["Ga", 0.8333, 0.6667, 0.1106], ["Ga", 0.8333, 0.1667, 0.1106], ["N", 0.1667, 0.6667, 0.1242], ["N", 0.3333, 1.0, 0.1242], ["N", 0.1667, 0.1667, 0.1242], ["N", 0.3333, 0.5, 0.1242], ["N", 0.5, 0.8333, 0.1242], ["N", 0.5, 0.3333, 0.1242], ["N", 0.6667, 0.6667, 0.1242], ["N", 0.8333, 1.0, 0.1242], ["N", 0.6667, 0.1667, 0.1242], ["N", 0.8333, 0.5, 0.1242], ["N", 0.0, 0.8333, 0.1242], ["N", 1.0, 0.3333, 0.1242], ["Ga", 0.1667, 0.6667, 0.1659], ["Ga", 0.3333, 1.0, 0.1659], ["Ga", 0.1667, 0.1667, 0.1659], ["Ga", 0.3333, 0.5, 0.1659], ["Ga", 0.5, 0.8333, 0.1659], ["Ga", 0.5, 0.3333, 0.1659], ["Ga", 0.6667, 0.6667, 0.1659], ["Ga", 0.8333, 1.0, 0.1659], ["Ga", 0.6667, 0.1667, 0.1659], ["Ga", 0.8333, 0.5, 0.1659], ["Ga", 0.0, 0.8333, 0.1659], ["Ga", 1.0, 0.3333, 0.1659], ["N", 0.0, 0.5, 0.1795], ["N", 0.1667, 0.8333, 0.1795], ["N", 0.0, 0.0, 0.1795], ["N", 0.1667, 0.3333, 0.1795], ["N", 0.3333, 0.6667, 0.1795], ["N", 0.3333, 0.1667, 0.1795], ["N", 0.5, 0.5, 0.1795], ["N", 0.6667, 0.8333, 0.1795], ["N", 0.5, 0.0, 0.1795], ["N", 0.6667, 0.3333, 0.1795], ["N", 0.8333, 0.6667, 0.1795], ["N", 0.8333, 0.1667, 0.1795], ["Ga", 0.0, 0.5, 0.2212], ["Ga", 0.1667, 0.8333, 0.2212], ["Ga", 0.0, 0.0, 0.2212], ["Ga", 0.1667, 0.3333, 0.2212], ["Ga", 0.3333, 0.6667, 0.2212], ["Ga", 0.3333, 0.1667, 0.2212], ["Ga", 0.5, 0.5, 0.2212], ["Ga", 0.6667, 0.8333, 0.2212], ["Ga", 0.5, 0.0, 0.2212], ["Ga", 0.6667, 0.3333, 0.2212], ["Ga", 0.8333, 0.6667, 0.2212], ["Ga", 0.8333, 0.1667, 0.2212], ["N", 0.1667, 0.6667, 0.2348], ["N", 0.3333, 1.0, 0.2348], ["N", 0.1667, 0.1667, 0.2348], ["N", 0.3333, 0.5, 0.2348], ["N", 0.5, 0.8333, 0.2348], ["N", 0.5, 0.3333, 0.2348], ["N", 0.6667, 0.6667, 0.2348], ["N", 0.8333, 1.0, 0.2348], ["N", 0.6667, 0.1667, 0.2348], ["N", 0.8333, 0.5, 0.2348], ["N", 0.0, 0.8333, 0.2348], ["N", 1.0, 0.3333, 0.2348], ["H", 0.3333, 1.0, 0.2566], ["H", 0.1667, 0.1667, 0.2566], ["H", 0.3333, 0.5, 0.2566], ["H", 0.5, 0.8333, 0.2566], ["H", 0.6667, 0.6667, 0.2566], ["H", 0.6667, 0.1667, 0.2566], ["H", 0.8333, 0.5, 0.2566], ["H", 0.0, 0.8333, 0.2566], ["H", 1.0, 0.3333, 0.2566], ["O", 0.8191, 0.1796, 0.9616], ["In", 0.5363, 0.4845, 0.7458], ["La", 0.1835, 0.6681, 0.7979], ["O", 0.1289, 0.2772, 0.9626], ["La", 0.213, 0.3614, 0.7933], ["O", 0.4764, 0.9806, 0.6378], ["In", 0.4738, 0.0183, 0.9433], ["O", 0.0182, 0.3439, 0.6906], ["O", 0.8533, 0.1675, 0.639], ["O", 0.9014, 0.9565, 0.9045], ["O", 0.1774, 0.2508, 0.8649], ["O", 0.3165, 0.5322, 0.8355], ["O", 0.6724, 0.8287, 0.9571], ["In", 0.8376, 0.8301, 0.6556], ["La", 0.6691, 0.066, 0.8708], ["O", 0.9922, 0.247, 0.7664], ["O", 0.6786, 0.3203, 0.6377], ["O", 0.2437, 0.5189, 0.9019], ["In", 0.2696, 0.4283, 0.9386], ["O", 0.256, 0.5604, 0.7673], ["O", 0.5464, 0.673, 0.8812], ["La", 0.2456, 0.5345, 0.7179], ["O", 0.3779, 0.1298, 0.8187], ["In", 0.3679, 0.4594, 0.8734], ["O", 0.0548, 0.4381, 0.8166], ["O", 0.3486, 0.061, 0.6968], ["O", 0.6178, 0.227, 0.859], ["O", 0.0014, 0.4997, 0.6382], ["O", 0.9761, 0.7997, 0.6857], ["La", 0.3807, 0.176, 0.8701], ["O", 0.0842, 0.1226, 0.8105], ["O", 0.6194, 0.982, 0.9174], ["In", 0.8987, 0.5459, 0.7287], ["O", 0.8183, 0.3339, 0.7401], ["O", 0.3538, 0.332, 0.9098], ["O", 0.4943, 0.6368, 0.7317], ["O", 0.9302, 0.889, 0.7751], ["La", 0.8483, 0.0269, 0.7929], ["O", 0.5184, 0.415, 0.852], ["In", 0.508, 0.3366, 0.9368], ["O", 0.3182, 0.8266, 0.9141], ["O", 0.3552, 0.6681, 0.6761], ["In", 0.3321, 0.4986, 0.6556], ["O", 0.8729, 0.2248, 0.9003], ["O", 0.6032, 0.1931, 0.7841], ["O", 0.1594, 0.9898, 0.738], ["O", 0.1866, 0.8711, 0.9643], ["O", 0.6699, 0.8359, 0.6348], ["O", 0.3251, 0.3784, 0.6914], ["In", 0.2585, 0.1904, 0.7153], ["O", 0.1699, 0.3406, 0.6348], ["La", 0.5745, 0.9002, 0.6731], ["La", 0.8578, 0.3462, 0.7899], ["La", 0.5759, 0.4027, 0.6673], ["O", 0.5413, 0.3412, 0.7172], ["La", 0.8358, 0.6752, 0.7974], ["O", 0.3095, 0.64, 0.9602], ["La", 0.1525, 0.0226, 0.9318], ["O", 0.4576, 0.8942, 0.8424], ["O", 0.0771, 0.7943, 0.8233], ["O", 0.82, 0.6282, 0.9633], ["O", 0.4784, 0.4972, 0.9583], ["O", 0.6496, 0.3104, 0.9619], ["In", 0.9906, 0.6561, 0.6605], ["O", 0.0243, 0.748, 0.9152], ["O", 0.5052, 0.5176, 0.6359], ["O", 0.6929, 0.467, 0.9089], ["La", 0.8997, 0.872, 0.7245], ["In", 0.0312, 0.1861, 0.6621], ["O", 0.8274, 0.4866, 0.6861], ["La", 0.7956, 0.7119, 0.925], ["In", 0.2518, 0.8742, 0.7255], ["In", 0.8414, 0.3221, 0.6638], ["O", 0.7622, 0.9995, 0.7438], ["O", 0.7381, 0.8498, 0.6909], ["In", 0.9022, 0.1994, 0.7236], ["O", 0.8592, 0.1395, 0.8399], ["O", 0.3385, 0.1712, 0.962], ["In", 0.3155, 0.008, 0.654], ["O", 0.9449, 0.5165, 0.876], ["O", 0.7882, 0.8306, 0.8289], ["La", 0.5415, 0.7138, 0.8308], ["O", 0.0068, 0.011, 0.6378], ["O", 0.1603, 0.8245, 0.6372], ["O", 0.4553, 0.9001, 0.7214], ["O", 0.7602, 0.457, 0.8212], ["La", 0.1382, 0.76, 0.8733], ["O", 0.1645, 0.9769, 0.8791], ["O", 0.8195, 0.6511, 0.6362], ["La", 0.8376, 0.3708, 0.9307], ["In", 0.5562, 0.8281, 0.748], ["La", 0.5822, 0.1652, 0.7297], ["In", 0.5444, 0.3321, 0.8105], ["La", 0.478, 0.7418, 0.9213], ["O", 0.7171, 0.1493, 0.6938], ["In", 0.1545, 0.6978, 0.942], ["O", 0.1158, 0.6652, 0.7173], ["O", 0.5741, 0.8754, 0.7911], ["O", 0.553, 0.5077, 0.7911], ["La", 0.9933, 0.0185, 0.857], ["La", 0.0393, 0.363, 0.8643], ["O", 0.3112, 0.8932, 0.7739], ["In", 0.7308, 0.4428, 0.8658], ["O", 0.768, 0.6186, 0.7448], ["O", 0.362, 0.1973, 0.638], ["O", 0.9674, 0.9742, 0.9608], ["O", 0.0158, 0.5108, 0.9612], ["In", 0.8276, 0.0375, 0.9354], ["O", 0.4597, 0.1439, 0.9135], ["O", 0.318, 0.2998, 0.7547], ["In", 0.475, 0.0007, 0.8044], ["O", 0.9717, 0.583, 0.7748], ["O", 0.0377, 0.1153, 0.7038], ["La", 0.1728, 0.0019, 0.788]]}, "structure_after_r2scan": {"lattice_angstrom": [[9.567, 5.524, 0.0], [-9.567, 5.524, 0.0], [0.0, 0.0, 46.964]], "sites_fractional": [["Ga", 0.9975, 0.4986, 0.5992], ["Ga", 0.164, 0.8346, 0.5977], ["Ga", 0.0024, 0.005, 0.5982], ["Ga", 0.1634, 0.3335, 0.5958], ["Ga", 0.3333, 0.6707, 0.5899], ["Ga", 0.3375, 0.1763, 0.5984], ["Ga", 0.5052, 0.5056, 0.5968], ["Ga", 0.6677, 0.8357, 0.5967], ["Ga", 0.4975, 0.0025, 0.599], ["Ga", 0.6691, 0.3325, 0.5983], ["Ga", 0.8311, 0.6652, 0.5969], ["Ga", 0.8345, 0.1659, 0.5995], ["N", 0.1639, 0.6671, 0.584], ["N", 0.3314, 0.0034, 0.5846], ["N", 0.169, 0.1697, 0.5836], ["N", 0.3341, 0.5024, 0.5835], ["N", 0.5001, 0.8377, 0.5833], ["N", 0.5047, 0.3384, 0.5838], ["N", 0.6676, 0.6697, 0.5827], ["N", 0.8356, 0.003, 0.5837], ["N", 0.6669, 0.1642, 0.5847], ["N", 0.8339, 0.5, 0.5837], ["N", 0.999, 0.8356, 0.5841], ["N", 0.9976, 0.3348, 0.5837], ["Ga", 0.1636, 0.6663, 0.5417], ["Ga", 0.3333, 0.0009, 0.5429], ["Ga", 0.1669, 0.166, 0.5423], ["Ga", 0.3336, 0.4986, 0.5413], ["Ga", 0.5023, 0.8363, 0.5415], ["Ga", 0.501, 0.3335, 0.5425], ["Ga", 0.6673, 0.6672, 0.5419], ["Ga", 0.8345, 0.0015, 0.5426], ["Ga", 0.6673, 0.1665, 0.5431], ["Ga", 0.833, 0.4996, 0.5426], ["Ga", 0.9994, 0.834, 0.5426], ["Ga", 0.9984, 0.3332, 0.5425], ["N", 0.0, 0.5, 0.5285], ["N", 0.1667, 0.8333, 0.5285], ["N", 0.0, 0.0, 0.5285], ["N", 0.1667, 0.3333, 0.5285], ["N", 0.3333, 0.6667, 0.5285], ["N", 0.3333, 0.1667, 0.5285], ["N", 0.5, 0.5, 0.5285], ["N", 0.6667, 0.8333, 0.5285], ["N", 0.5, 0.0, 0.5285], ["N", 0.6667, 0.3333, 0.5285], ["N", 0.8333, 0.6667, 0.5285], ["N", 0.8333, 0.1667, 0.5285], ["Ga", 0.0, 0.5, 0.4868], ["Ga", 0.1667, 0.8333, 0.4868], ["Ga", 0.0, 0.0, 0.4868], ["Ga", 0.1667, 0.3333, 0.4868], ["Ga", 0.3333, 0.6667, 0.4868], ["Ga", 0.3333, 0.1667, 0.4868], ["Ga", 0.5, 0.5, 0.4868], ["Ga", 0.6667, 0.8333, 0.4868], ["Ga", 0.5, 0.0, 0.4868], ["Ga", 0.6667, 0.3333, 0.4868], ["Ga", 0.8333, 0.6667, 0.4868], ["Ga", 0.8333, 0.1667, 0.4868], ["N", 0.1667, 0.6667, 0.4732], ["N", 0.3333, 1.0, 0.4732], ["N", 0.1667, 0.1667, 0.4732], ["N", 0.3333, 0.5, 0.4732], ["N", 0.5, 0.8333, 0.4732], ["N", 0.5, 0.3333, 0.4732], ["N", 0.6667, 0.6667, 0.4732], ["N", 0.8333, 1.0, 0.4732], ["N", 0.6667, 0.1667, 0.4732], ["N", 0.8333, 0.5, 0.4732], ["N", 0.0, 0.8333, 0.4732], ["N", 1.0, 0.3333, 0.4732], ["Ga", 0.1667, 0.6667, 0.4315], ["Ga", 0.3333, 1.0, 0.4315], ["Ga", 0.1667, 0.1667, 0.4315], ["Ga", 0.3333, 0.5, 0.4315], ["Ga", 0.5, 0.8333, 0.4315], ["Ga", 0.5, 0.3333, 0.4315], ["Ga", 0.6667, 0.6667, 0.4315], ["Ga", 0.8333, 1.0, 0.4315], ["Ga", 0.6667, 0.1667, 0.4315], ["Ga", 0.8333, 0.5, 0.4315], ["Ga", 0.0, 0.8333, 0.4315], ["Ga", 1.0, 0.3333, 0.4315], ["N", 0.0, 0.5, 0.4179], ["N", 0.1667, 0.8333, 0.4179], ["N", 0.0, 0.0, 0.4179], ["N", 0.1667, 0.3333, 0.4179], ["N", 0.3333, 0.6667, 0.4179], ["N", 0.3333, 0.1667, 0.4179], ["N", 0.5, 0.5, 0.4179], ["N", 0.6667, 0.8333, 0.4179], ["N", 0.5, 0.0, 0.4179], ["N", 0.6667, 0.3333, 0.4179], ["N", 0.8333, 0.6667, 0.4179], ["N", 0.8333, 0.1667, 0.4179], ["Ga", 0.0, 0.5, 0.3762], ["Ga", 0.1667, 0.8333, 0.3762], ["Ga", 0.0, 0.0, 0.3762], ["Ga", 0.1667, 0.3333, 0.3762], ["Ga", 0.3333, 0.6667, 0.3762], ["Ga", 0.3333, 0.1667, 0.3762], ["Ga", 0.5, 0.5, 0.3762], ["Ga", 0.6667, 0.8333, 0.3762], ["Ga", 0.5, 0.0, 0.3762], ["Ga", 0.6667, 0.3333, 0.3762], ["Ga", 0.8333, 0.6667, 0.3762], ["Ga", 0.8333, 0.1667, 0.3762], ["N", 0.1667, 0.6667, 0.3626], ["N", 0.3333, 1.0, 0.3626], ["N", 0.1667, 0.1667, 0.3626], ["N", 0.3333, 0.5, 0.3626], ["N", 0.5, 0.8333, 0.3626], ["N", 0.5, 0.3333, 0.3626], ["N", 0.6667, 0.6667, 0.3626], ["N", 0.8333, 1.0, 0.3626], ["N", 0.6667, 0.1667, 0.3626], ["N", 0.8333, 0.5, 0.3626], ["N", 0.0, 0.8333, 0.3626], ["N", 1.0, 0.3333, 0.3626], ["H", 0.3333, 1.0, 0.3409], ["H", 0.1667, 0.1667, 0.3409], ["H", 0.3333, 0.5, 0.3409], ["H", 0.5, 0.8333, 0.3409], ["H", 0.6667, 0.6667, 0.3409], ["H", 0.6667, 0.1667, 0.3409], ["H", 0.8333, 0.5, 0.3409], ["H", 0.0, 0.8333, 0.3409], ["H", 1.0, 0.3333, 0.3409], ["Ga", 0.0037, 0.4998, 0.0008], ["Ga", 0.1742, 0.8375, 0.001], ["Ga", 0.9981, 0.9912, 0.999], ["Ga", 0.1599, 0.3217, 0.0008], ["Ga", 0.3303, 0.6628, 0.0001], ["Ga", 0.3344, 0.1675, 0.9987], ["Ga", 0.4998, 0.5019, 0.9984], ["Ga", 0.672, 0.8356, 0.9962], ["Ga", 0.5003, 0.9988, 0.0078], ["Ga", 0.663, 0.3311, 0.9988], ["Ga", 0.8329, 0.6579, 0.0006], ["Ga", 0.8365, 0.171, 0.0003], ["N", 0.1692, 0.6684, 0.0144], ["N", 0.337, 0.0057, 0.0152], ["N", 0.1652, 0.1579, 0.0137], ["N", 0.3296, 0.4952, 0.013], ["N", 0.5018, 0.8304, 0.0125], ["N", 0.4989, 0.335, 0.013], ["N", 0.667, 0.6686, 0.0125], ["N", 0.8344, 0.0005, 0.0125], ["N", 0.6666, 0.1667, 0.0143], ["N", 0.8323, 0.4908, 0.0143], ["N", 0.0015, 0.8271, 0.0136], ["N", 0.0023, 0.3338, 0.0148], ["Ga", 0.1666, 0.6666, 0.0554], ["Ga", 0.3322, 0.0013, 0.0565], ["Ga", 0.1663, 0.1651, 0.055], ["Ga", 0.3329, 0.4987, 0.0547], ["Ga", 0.5008, 0.8309, 0.0554], ["Ga", 0.4998, 0.3339, 0.0546], ["Ga", 0.6664, 0.667, 0.0543], ["Ga", 0.8335, 0.9998, 0.0543], ["Ga", 0.6687, 0.1692, 0.056], ["Ga", 0.8332, 0.4987, 0.0552], ["Ga", 0.9999, 0.8325, 0.055], ["Ga", 0.0007, 0.3339, 0.0556], ["N", 0.0, 0.5, 0.0689], ["N", 0.1667, 0.8333, 0.0689], ["N", 0.0, 0.0, 0.0689], ["N", 0.1667, 0.3333, 0.0689], ["N", 0.3333, 0.6667, 0.0689], ["N", 0.3333, 0.1667, 0.0689], ["N", 0.5, 0.5, 0.0689], ["N", 0.6667, 0.8333, 0.0689], ["N", 0.5, 0.0, 0.0689], ["N", 0.6667, 0.3333, 0.0689], ["N", 0.8333, 0.6667, 0.0689], ["N", 0.8333, 0.1667, 0.0689], ["Ga", 0.0, 0.5, 0.1106], ["Ga", 0.1667, 0.8333, 0.1106], ["Ga", 0.0, 0.0, 0.1106], ["Ga", 0.1667, 0.3333, 0.1106], ["Ga", 0.3333, 0.6667, 0.1106], ["Ga", 0.3333, 0.1667, 0.1106], ["Ga", 0.5, 0.5, 0.1106], ["Ga", 0.6667, 0.8333, 0.1106], ["Ga", 0.5, 0.0, 0.1106], ["Ga", 0.6667, 0.3333, 0.1106], ["Ga", 0.8333, 0.6667, 0.1106], ["Ga", 0.8333, 0.1667, 0.1106], ["N", 0.1667, 0.6667, 0.1242], ["N", 0.3333, 1.0, 0.1242], ["N", 0.1667, 0.1667, 0.1242], ["N", 0.3333, 0.5, 0.1242], ["N", 0.5, 0.8333, 0.1242], ["N", 0.5, 0.3333, 0.1242], ["N", 0.6667, 0.6667, 0.1242], ["N", 0.8333, 1.0, 0.1242], ["N", 0.6667, 0.1667, 0.1242], ["N", 0.8333, 0.5, 0.1242], ["N", 0.0, 0.8333, 0.1242], ["N", 1.0, 0.3333, 0.1242], ["Ga", 0.1667, 0.6667, 0.1659], ["Ga", 0.3333, 1.0, 0.1659], ["Ga", 0.1667, 0.1667, 0.1659], ["Ga", 0.3333, 0.5, 0.1659], ["Ga", 0.5, 0.8333, 0.1659], ["Ga", 0.5, 0.3333, 0.1659], ["Ga", 0.6667, 0.6667, 0.1659], ["Ga", 0.8333, 1.0, 0.1659], ["Ga", 0.6667, 0.1667, 0.1659], ["Ga", 0.8333, 0.5, 0.1659], ["Ga", 0.0, 0.8333, 0.1659], ["Ga", 1.0, 0.3333, 0.1659], ["N", 0.0, 0.5, 0.1795], ["N", 0.1667, 0.8333, 0.1795], ["N", 0.0, 0.0, 0.1795], ["N", 0.1667, 0.3333, 0.1795], ["N", 0.3333, 0.6667, 0.1795], ["N", 0.3333, 0.1667, 0.1795], ["N", 0.5, 0.5, 0.1795], ["N", 0.6667, 0.8333, 0.1795], ["N", 0.5, 0.0, 0.1795], ["N", 0.6667, 0.3333, 0.1795], ["N", 0.8333, 0.6667, 0.1795], ["N", 0.8333, 0.1667, 0.1795], ["Ga", 0.0, 0.5, 0.2212], ["Ga", 0.1667, 0.8333, 0.2212], ["Ga", 0.0, 0.0, 0.2212], ["Ga", 0.1667, 0.3333, 0.2212], ["Ga", 0.3333, 0.6667, 0.2212], ["Ga", 0.3333, 0.1667, 0.2212], ["Ga", 0.5, 0.5, 0.2212], ["Ga", 0.6667, 0.8333, 0.2212], ["Ga", 0.5, 0.0, 0.2212], ["Ga", 0.6667, 0.3333, 0.2212], ["Ga", 0.8333, 0.6667, 0.2212], ["Ga", 0.8333, 0.1667, 0.2212], ["N", 0.1667, 0.6667, 0.2348], ["N", 0.3333, 1.0, 0.2348], ["N", 0.1667, 0.1667, 0.2348], ["N", 0.3333, 0.5, 0.2348], ["N", 0.5, 0.8333, 0.2348], ["N", 0.5, 0.3333, 0.2348], ["N", 0.6667, 0.6667, 0.2348], ["N", 0.8333, 1.0, 0.2348], ["N", 0.6667, 0.1667, 0.2348], ["N", 0.8333, 0.5, 0.2348], ["N", 0.0, 0.8333, 0.2348], ["N", 1.0, 0.3333, 0.2348], ["H", 0.3333, 1.0, 0.2566], ["H", 0.1667, 0.1667, 0.2566], ["H", 0.3333, 0.5, 0.2566], ["H", 0.5, 0.8333, 0.2566], ["H", 0.6667, 0.6667, 0.2566], ["H", 0.6667, 0.1667, 0.2566], ["H", 0.8333, 0.5, 0.2566], ["H", 0.0, 0.8333, 0.2566], ["H", 1.0, 0.3333, 0.2566], ["O", 0.8375, 0.2114, 0.963], ["In", 0.523, 0.4902, 0.7454], ["La", 0.1777, 0.6739, 0.7997], ["O", 0.1394, 0.2805, 0.9621], ["La", 0.1925, 0.3625, 0.7931], ["O", 0.4708, 0.9812, 0.6376], ["In", 0.3971, 0.0191, 0.9364], ["O", 0.0088, 0.3482, 0.6906], ["O", 0.8528, 0.1741, 0.6387], ["O", 0.8852, 0.9902, 0.907], ["O", 0.1516, 0.265, 0.8682], ["O", 0.2923, 0.5492, 0.8352], ["O", 0.6784, 0.8483, 0.9566], ["In", 0.8338, 0.8353, 0.6555], ["La", 0.6137, 0.0805, 0.8724], ["O", 0.9728, 0.2463, 0.7663], ["O", 0.6727, 0.3215, 0.6371], ["O", 0.2207, 0.5374, 0.9064], ["In", 0.2756, 0.4556, 0.9415], ["O", 0.2397, 0.5666, 0.7671], ["O", 0.5181, 0.6885, 0.8798], ["La", 0.2323, 0.5373, 0.7172], ["O", 0.355, 0.1521, 0.8154], ["In", 0.3349, 0.4771, 0.8744], ["O", 0.0314, 0.4308, 0.8158], ["O", 0.3376, 0.0642, 0.6969], ["O", 0.5884, 0.2479, 0.8527], ["O", 0.9957, 0.5035, 0.6382], ["O", 0.9675, 0.8055, 0.6859], ["La", 0.3439, 0.1918, 0.8655], ["O", 0.0574, 0.1247, 0.8129], ["O", 0.5769, 0.0027, 0.9245], ["In", 0.8883, 0.5523, 0.7276], ["O", 0.8066, 0.3394, 0.7386], ["O", 0.3398, 0.3517, 0.9107], ["O", 0.4818, 0.6433, 0.7312], ["O", 0.9105, 0.9006, 0.7744], ["La", 0.8246, 0.0325, 0.793], ["O", 0.4929, 0.4381, 0.8509], ["In", 0.507, 0.353, 0.9339], ["O", 0.3105, 0.8371, 0.9089], ["O", 0.3474, 0.6706, 0.6754], ["In", 0.3302, 0.5029, 0.6554], ["O", 0.8247, 0.2364, 0.9012], ["O", 0.5895, 0.1988, 0.7834], ["O", 0.1474, 0.9954, 0.7384], ["O", 0.2442, 0.8647, 0.9643], ["O", 0.663, 0.8365, 0.6348], ["O", 0.3113, 0.3781, 0.6906], ["In", 0.2505, 0.1963, 0.7159], ["O", 0.168, 0.3447, 0.6345], ["La", 0.5643, 0.9008, 0.6736], ["La", 0.8435, 0.359, 0.7878], ["La", 0.5626, 0.3933, 0.6673], ["O", 0.5206, 0.3383, 0.7179], ["La", 0.8296, 0.6848, 0.7956], ["O", 0.3242, 0.6517, 0.9604], ["La", 0.1298, 0.1072, 0.9284], ["O", 0.4158, 0.9195, 0.8434], ["O", 0.0652, 0.8066, 0.8226], ["O", 0.8115, 0.6123, 0.9635], ["O", 0.4778, 0.4989, 0.9591], ["O", 0.6344, 0.305, 0.9601], ["In", 0.9883, 0.6607, 0.6619], ["O", 0.0085, 0.7145, 0.9166], ["O", 0.5011, 0.5149, 0.6358], ["O", 0.6861, 0.4961, 0.9081], ["La", 0.8881, 0.8793, 0.7243], ["In", 0.0289, 0.1925, 0.6624], ["O", 0.8153, 0.4892, 0.6853], ["La", 0.8203, 0.746, 0.9296], ["In", 0.2371, 0.8767, 0.7261], ["In", 0.8355, 0.3261, 0.6636], ["O", 0.7382, 0.0037, 0.7443], ["O", 0.7361, 0.865, 0.6901], ["In", 0.8883, 0.2009, 0.7231], ["O", 0.8143, 0.1287, 0.8433], ["O", 0.3347, 0.1561, 0.9589], ["In", 0.3085, 0.0073, 0.6546], ["O", 0.9265, 0.5267, 0.8718], ["O", 0.775, 0.8283, 0.829], ["La", 0.5302, 0.6959, 0.8285], ["O", 0.0047, 0.0166, 0.6376], ["O", 0.1561, 0.8248, 0.6371], ["O", 0.4395, 0.9014, 0.7215], ["O", 0.7483, 0.4733, 0.8203], ["La", 0.1251, 0.7745, 0.872], ["O", 0.1328, 0.9876, 0.8817], ["O", 0.8228, 0.6602, 0.6358], ["La", 0.8367, 0.4135, 0.9318], ["In", 0.534, 0.829, 0.7496], ["La", 0.5702, 0.1647, 0.7295], ["In", 0.5352, 0.345, 0.8103], ["La", 0.4814, 0.7641, 0.9211], ["O", 0.7053, 0.1517, 0.6931], ["In", 0.162, 0.688, 0.9382], ["O", 0.1034, 0.6703, 0.7135], ["O", 0.5474, 0.8724, 0.7931], ["O", 0.5423, 0.522, 0.7909], ["La", 0.9528, 0.014, 0.8569], ["La", 0.9945, 0.3576, 0.8633], ["O", 0.294, 0.8969, 0.7738], ["In", 0.7104, 0.46, 0.8651], ["O", 0.7552, 0.6235, 0.7437], ["O", 0.3576, 0.1955, 0.6374], ["O", 0.9866, 0.9562, 0.9607], ["O", 0.0268, 0.5136, 0.9618], ["In", 0.7883, 0.0674, 0.9329], ["O", 0.4566, 0.1715, 0.906], ["O", 0.3016, 0.3145, 0.7542], ["In", 0.4561, 0.0109, 0.8039], ["O", 0.9674, 0.5954, 0.7732], ["O", 0.0283, 0.1208, 0.7041], ["La", 0.1515, 0.0059, 0.7884]]}, "definitions": "The barrier for holes is the channel's valence edge less the insulator's, and that for electrons is the insulator's conduction edge less the channel's. By our own rule, the glass's valence edge passes over one filled level for every 20 anions, which in oxides usually puts it 0.2 to 0.7 eV under the highest, and with nitrogen can put it further. Its conduction edge passes over up to as many empty levels that are spread over fewer than ten atoms.", "run_times": ["r²SCAN and HSE06 on the channel's crystal (4 atoms): 11 s on 16 vCPUs (Intel Xeon).", "melt, quench and vibrations of the glass with PET-MAD, 6 runs (100 atoms): 862 to 1,964 s each on 4 vCPUs (AMD EPYC, Intel Xeon).", "r²SCAN relaxation of the glass in the DFT code, 6 runs (100 atoms): 172 to 938 s each on 16 vCPUs (AMD EPYC, Intel Xeon).", "levels of the glass in the DFT code, once with HSE06 and twice with dielectric-dependent PBE0, 6 runs (100 atoms): 306 to 519 s each on 16 vCPUs (AMD EPYC, Intel Xeon).", "melt and quench of the insulator on the channel with PET-MAD, 10 runs (282 atoms): 583 to 1,349 s each on 16 vCPUs (AMD EPYC, Intel Xeon).", "r²SCAN relaxation of the stack in the DFT code, 10 runs (372 atoms): 438 to 1,055 s each on 16 vCPUs (AMD EPYC, Intel Xeon)."]}